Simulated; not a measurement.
{"formula": "CsLaS2", "space_group": "R-3m", "property": "electronic permittivity and Born charges", "method": {"name": "HSE06 perturbation theory, with the ions held, on the structure from r²SCAN+rVV10", "program": "dft", "known_error": "In our tests of HSE06 on 19 crystals without moments, the electronic permittivity was typically 2% from the measured one, and at worst 35% too low."}, "notes": ["The indices and the reflectance, at normal incidence, hold well below the gap and above the vibrations, and the polarisability is by Clausius and Mossotti's relation. A single permittivity is a mean over directions, and the single index and the reflectance follow from the mean electronic permittivity. The principal indices are listed lowest first, and the birefringence is their spread.", "Tensors have x along a and y in the plane of a and b, and a Born tensor is that of the atom at its site's listed position, with a row for each direction of the field.", "The structure's stability wasn't tested in HSE06.", "The remaining notes are on the crystal's structure and ground state.", "The gap in r²SCAN+rVV10 is typically 20 to 30% too narrow, by our tests."], "values": {"electronic_permittivity": 4.32, "refractive_index": 2.08, "principal_refractive_indices": [1.982, 2.125, 2.125], "birefringence": 0.143, "reflectance_below_the_gap": 0.123, "electronic_polarisability_Å3_per_formula_unit": 16.2, "electronic_permittivity_tensor": [[4.51, 0, 0], [0, 4.51, 0], [0, 0, 3.93]], "born_charges_e": [{"site": "Cs", "mean": 1.39, "tensor": [[1.1, 0, 0], [0, 1.1, 0], [0, 0, 1.97]]}, {"site": "La", "mean": 3.67, "tensor": [[4.4, 0, 0], [0, 4.4, 0], [0, 0, 2.23]]}, {"site": "S", "mean": -2.53, "tensor": [[-2.75, 0, 0], [0, -2.75, 0], [0, 0, -2.1]]}]}, "structure": {"cell": {"a": 4.31, "c": 24.087}, "sites": [["Cs", "3a", 0, 0, 0], ["La", "3b", 0, 0, 0.5], ["S", "6c", 0, 0, 0.2298]], "relaxed_in": "r²SCAN+rVV10", "starting_structure": "a calculated one from the Materials Project"}, "ground_state": {"method": "r²SCAN+rVV10", "program": "dft", "energy_above_hull_meV_per_atom": 0, "magnetic_order": "none"}, "run_times": {"this_property": ["HSE06 single point (4 atoms, 32 k-points): 7 s on 16 vCPUs (AMD EPYC).", "HSE06 DFPT permittivity and Born charges with their ground state (4 atoms, 32 k-points, further k-points of its own for the field's response): 25 s on 16 vCPUs (AMD EPYC).", "Together these used 8.5 vCPU-minutes."]}}